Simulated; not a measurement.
{"material": "amorphous Si₅₉Al₃₅B₆ oxynitride with 34% N", "family": "silicate glasses and oxynitrides", "design": {"base": "Si", "second": "B", "second_percent": 6, "third": "Al", "third_percent": 35, "fourth": null, "fourth_percent": 0, "nitrogen": 34}, "nominal_atomic_percent": {"Al": 13.81, "B": 2.37, "N": 20.58, "O": 39.96, "Si": 23.28}, "method": "One cell of this glass, which learned potentials quenched from the melt and DFT then relaxed. One cell's values scatter about the glass's. Springs kept the hot anions from pairing. So fast a quench leaves more disorder than a real glass has, and the composition may really crystallise or unmix. VASP then calculated the cells in r²SCAN+rVV10 at one k-point, without spin. A cell counts as relaxed if no force is over 0.15 eV/Å. A learned potential proposes how the ions follow a strain or a field, and directions in which it slides are pinned. That can leave one cell's modulus a fifth too high. The moduli are Voigt's averages, an upper bound. Neighbours are counted within 1.32 times the cation's usual distance to its three nearest anions, and their means are over the cations. The mean bond length averages each kind of bond's median. The formation energy is from the elements' crystals and molecules, whose runs had their own cutoff and k-meshes, with no correction. The electrons' responses are plain r²SCAN's. The spectrum is of independent electrons on a finer mesh, with the empty bands raised by HSE06's shift. Tauc's line is fitted where α is 30,000 to 200,000 per cm, and no gap is given where it ends well below the cells' lowest transitions. The index is at 633 nm, from ε∞ in a finite field, with that spectrum's dispersion.", "check_against_measurements": {"summary": "Against measurements on dense films and bulk glasses of oxides and oxynitrides, this method's mean error, and its root-mean-square error in a change, were: density 1% low and 5% (45 cases); Young's modulus 18% low and 21% (29 cases); index 1% high and 3% (34 cases); dielectric constant κ 3% low and 37% (76 cases); Tauc gap 13% low and 23% (31 cases, and 1 with no value). Over amorphous materials of all sorts, they were 1% high and 2% for 50 bond lengths, and 1% high and 13% for 53 coordination numbers. No formation energy or thermal conductivity was compared.", "properties": {"density": {"bar": "met", "least_change_taken_as_resolved": "12%"}, "Young's modulus": {"bar": "missed, with an error in a change of 21% (23% among films), against a bar of 11% and 64% for predicting no change", "least_change_taken_as_resolved": "26%"}, "refractive index": {"bar": "missed, with an error in a change of 4.1% among films, against a bar of 3.5% and 19% for predicting no change", "least_change_taken_as_resolved": "7%"}, "dielectric constant κ": {"bar": "missed, with an error in a change of 37% (45% among films), against a bar of 15% and 90% for predicting no change", "least_change_taken_as_resolved": "45%"}, "Tauc gap": {"bar": "missed, with an error in a change of 23%, against a bar of 9% and 39% for predicting no change", "least_change_taken_as_resolved": "26%"}, "mean bond length": {"bar": "missed, with an error in a change of 2.7% among films, against a bar of 2% and 22% for predicting no change", "least_change_taken_as_resolved": "4%"}, "mean coordination number": {"bar": "missed, with an error in a change of 13% (15% among films), against a bar of 10% and 69% for predicting no change", "least_change_taken_as_resolved": "17%"}}}, "caution": "Some of these results are doubtful; see the notes after them.", "atoms_in_the_cell": {"Al": 13, "B": 2, "N": 21, "O": 39, "Si": 24}, "density_g_per_cm3": 2.825, "youngs_modulus_gpa": 142.618, "mean_coordination": 4.051, "mean_bond_length_angstrom": 1.725, "formation_energy_ev_per_atom": -2.279, "static_dielectric_constant": 7.247, "refractive_index": 1.739, "tauc_gap_ev": 5.447, "bulk_modulus_gpa": 100.739, "shear_modulus_gpa": 56.413, "electronic_dielectric_constant": 2.966, "hse06_gap_between_levels_at_gamma_ev": 4.669, "failures": [], "structure_from_the_learned_potential": {"cubic_cell_side_angstrom": 10.5, "positions_angstrom": {"Al": [[8.659, 1.474, 8.477], [6.385, 0.528, 6.763], [8.543, 3.789, 2.563], [3.438, 8.237, 9.956], [4.378, 0.42, 1.006], [1.026, 7.199, 1.595], [9.651, 2.86, 0.331], [1.78, 5.668, 3.686], [0.173, 8.167, 9.793], [0.624, 6.334, 6.987], [9.568, 10.18, 6.053], [5.509, 8.296, 1.772], [2.663, 0.941, 6.817]], "B": [[0.767, 3.563, 2.786], [5.965, 6.307, 5.183]], "N": [[5.575, 9.43, 6.39], [5.85, 8.885, 3.548], [7.244, 6.972, 4.951], [5.957, 1.012, 1.92], [0.179, 4.58, 7.452], [7.605, 2.533, 3.568], [3.155, 5.219, 4.724], [4.491, 3.014, 3.294], [0.484, 9.3, 5.187], [6.661, 7.857, 8.352], [4.515, 9.225, 0.519], [3.191, 9.377, 4.603], [8.17, 5.79, 7.38], [4.974, 6.825, 6.13], [7.281, 7.664, 1.866], [4.199, 3.388, 8.748], [10.219, 2.754, 2.21], [8.7, 8.68, 6.782], [1.997, 7.199, 6.111], [3.341, 1.911, 0.5], [9.921, 1.413, 9.851]], "O": [[3.194, 5.478, 7.582], [3.681, 6.185, 10.052], [1.949, 1.587, 8.513], [9.011, 8.656, 9.462], [8.628, 5.409, 2.137], [6.48, 2.224, 7.287], [1.9, 4.011, 9.653], [4.144, 4.326, 1.105], [0.631, 6.578, 8.842], [4.284, 1.202, 7.309], [9.91, 6.747, 5.56], [5.361, 0.745, 4.764], [0.955, 9.673, 9.29], [10.062, 4.478, 10.305], [2.213, 9.83, 7.089], [7.482, 0.078, 8.303], [7.963, 2.784, 1.052], [4.59, 3.47, 6.02], [0.822, 7.253, 3.374], [1.106, 0.339, 2.884], [5.76, 5.398, 8.642], [0.437, 4.563, 3.626], [3.959, 8.127, 8.3], [7.989, 0.759, 5.803], [2.065, 3.337, 2.476], [9.889, 1.369, 4.521], [4.537, 6.846, 1.992], [1.828, 7.979, 0.284], [7.797, 6.109, 10.174], [9.951, 7.258, 0.856], [5.773, 5.167, 4.446], [10.095, 0.705, 7.453], [8.749, 3.469, 5.801], [8.834, 0.511, 2.207], [2.166, 5.866, 1.879], [2.286, 1.356, 5.133], [8.519, 3.205, 8.382], [3.653, 0.669, 2.82], [8.915, 8.529, 3.792]], "Si": [[10.186, 1.149, 2.904], [8.368, 6.635, 1.112], [7.979, 8.968, 8.3], [3.502, 3.033, 1.831], [7.136, 6.252, 8.715], [4.189, 5.117, 8.801], [5.114, 1.455, 3.335], [10.289, 7.993, 4.435], [4.962, 9.54, 4.813], [5.262, 8.097, 7.351], [2.025, 8.878, 5.823], [3.678, 5.841, 1.18], [4.953, 2.677, 7.378], [4.483, 4.163, 4.562], [7.53, 1.546, 2.105], [7.331, 8.011, 3.547], [2.856, 2.663, 9.524], [0.56, 4.847, 9.111], [0.526, 0.636, 8.887], [3.374, 6.198, 6.116], [8.453, 2.118, 4.969], [2.419, 0.29, 3.914], [8.35, 7.096, 6.228], [9.007, 4.227, 7.244]]}}, "structure_relaxed_by_dft": {"cubic_cell_side_angstrom": 10.491, "positions_angstrom": {"Al": [[8.642, 1.478, 8.476], [6.362, 0.532, 6.753], [8.532, 3.785, 2.567], [3.413, 8.234, 9.946], [4.365, 0.411, 1.011], [1.01, 7.17, 1.594], [9.638, 2.866, 0.323], [1.768, 5.664, 3.702], [0.177, 8.161, 9.789], [0.631, 6.327, 6.974], [9.564, 10.18, 6.038], [5.496, 8.287, 1.767], [2.664, 0.956, 6.809]], "B": [[0.762, 3.557, 2.795], [5.963, 6.307, 5.175]], "N": [[5.557, 9.422, 6.388], [5.844, 8.873, 3.542], [7.24, 6.972, 4.943], [5.955, 1.008, 1.906], [0.18, 4.583, 7.444], [7.598, 2.514, 3.561], [3.153, 5.206, 4.722], [4.495, 3.008, 3.299], [0.483, 9.297, 5.175], [6.658, 7.851, 8.35], [4.497, 9.21, 0.52], [3.189, 9.376, 4.586], [8.154, 5.784, 7.366], [4.974, 6.813, 6.129], [7.272, 7.665, 1.851], [4.195, 3.382, 8.746], [10.209, 2.751, 2.208], [8.698, 8.679, 6.776], [1.996, 7.194, 6.088], [3.323, 1.904, 0.507], [9.914, 1.412, 9.846]], "O": [[3.174, 5.475, 7.579], [3.665, 6.178, 10.049], [1.95, 1.591, 8.497], [9.012, 8.662, 9.458], [8.616, 5.403, 2.135], [6.492, 2.223, 7.301], [1.909, 4.021, 9.639], [4.131, 4.313, 1.111], [0.63, 6.586, 8.829], [4.295, 1.209, 7.286], [9.904, 6.749, 5.556], [5.376, 0.742, 4.76], [0.974, 9.663, 9.283], [10.066, 4.483, 10.305], [2.224, 9.829, 7.073], [7.466, 0.079, 8.302], [7.96, 2.782, 1.048], [4.631, 3.495, 6.026], [0.811, 7.245, 3.366], [1.115, 0.346, 2.872], [5.743, 5.393, 8.629], [0.42, 4.56, 3.633], [3.948, 8.102, 8.297], [7.974, 0.752, 5.803], [2.067, 3.327, 2.513], [9.875, 1.35, 4.518], [4.542, 6.828, 1.992], [1.814, 7.964, 0.297], [7.793, 6.087, 10.156], [9.931, 7.245, 0.852], [5.776, 5.171, 4.426], [10.081, 0.705, 7.447], [8.742, 3.462, 5.795], [8.833, 0.501, 2.2], [2.159, 5.853, 1.887], [2.293, 1.368, 5.125], [8.522, 3.213, 8.39], [3.664, 0.678, 2.811], [8.903, 8.523, 3.783]], "Si": [[10.182, 1.146, 2.897], [8.352, 6.624, 1.103], [7.976, 8.964, 8.294], [3.492, 3.016, 1.844], [7.123, 6.242, 8.701], [4.17, 5.111, 8.799], [5.136, 1.459, 3.331], [10.277, 7.991, 4.426], [4.958, 9.529, 4.807], [5.255, 8.086, 7.35], [2.024, 8.877, 5.807], [3.67, 5.83, 1.185], [4.965, 2.689, 7.381], [4.49, 4.164, 4.555], [7.524, 1.534, 2.09], [7.322, 8.002, 3.531], [2.853, 2.661, 9.525], [0.561, 4.851, 9.1], [0.524, 0.634, 8.881], [3.375, 6.188, 6.111], [8.439, 2.109, 4.968], [2.429, 0.302, 3.902], [8.339, 7.097, 6.223], [9.003, 4.224, 7.237]]}}, "notes_on_the_results": {"known_limit": "Over the 6 cells of amorphous Si₅₉Al₃₅B₆ oxynitride with 34% N, 3 of the 14 B atoms have only two neighbours. The learned potential's fast quench often leaves such atoms, so boron's coordination here, and the properties that depend on it, needn't be a real glass's."}, "run_times": ["melt and quench on the learned potential PET-MAD-S 1.6 (with VASP's single points, to correct its pressure), 6 runs (99 to 101 atoms): 7,483 to 8,206 s each on 4 vCPUs (AMD EPYC).", "r²SCAN+rVV10 relaxation in VASP, 6 runs (99 to 101 atoms): 199 to 415 s each on 16 vCPUs (AMD EPYC, Intel Xeon).", "r²SCAN response to a field in VASP, 4 runs (99 to 101 atoms): 635 to 961 s each on 16 vCPUs (AMD EPYC).", "r²SCAN+rVV10 force constants in VASP, 4 runs (99 to 101 atoms): 461 to 685 s each on 16 vCPUs (AMD EPYC, Intel Xeon).", "r²SCAN+rVV10 elastic constants in VASP, 5 runs (99 to 101 atoms): 591 to 910 s each on 16 vCPUs (AMD EPYC, Intel Xeon).", "HSE06 levels in VASP, 4 runs (99 to 101 atoms): 92 to 183 s each on 16 vCPUs (AMD EPYC, Intel Xeon).", "r²SCAN optical spectrum in VASP, 4 runs (99 to 101 atoms): 335 to 501 s each on 16 vCPUs (AMD EPYC, Intel Xeon).", "r²SCAN+rVV10 elastic constants in VASP, with no result: 584 s on 16 vCPUs (AMD EPYC)."]}